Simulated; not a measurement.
{"formula": "Y3ScO6", "space_group": "Cmc2_1", "property": "orbital make-up of the electronic states", "method": {"name": "r²SCAN, with Löwdin's projections of the states", "program": "our DFT code", "known_error": "In our tests on 61 crystals, our DFT code and VASP agreed within 0.05 eV on a centre and 1 point on a share nine times in ten, but another choice of orbitals often changes a share by 10 to 60% of itself, and typically moves a centre by 0.1 eV, or by 0.3 for an early metal's d and 0.7 for a metal's p."}, "notes": ["Our DFT code projects the states on free atoms' orbitals, made orthogonal by Löwdin's method, and our own script averages over energy, so counts and shares are approximate.", "A shell's centre is the mean energy of the middle 80% of its filled states, over all its element's atoms, and its marks are the means around their 10% and 90% points. Its count includes its share of the bonds, so a formally empty shell has one too.", "What a shell has below the lowest energy that is counted, as in the 2s bands of N, O and F, is left out, so its count can be short.", "Energies are from the valence-band top, and states are counted down to −12 eV. A shell may have gaps between its marks, so its centre is a mean and needn't be a level. Weight in a distant band can pull a mark far out, and the centre too.", "The shares of the highest filled and the lowest empty state are means over any states that are degenerate with them. Those within 0.3 eV can differ, since a flatter band nearby can outweigh that state.", "The rest of the states lies in shells that aren't named, such as most elements' outer s, or in no orbital, as between the atoms. Most metals' empty p shells aren't projected on, so their neighbours' counts and shares take in part of that weight.", "The d shells of Y and Sc are wide enough to take in part of the neighbours' states, so their weight in the filled states can be too high.", "The remaining notes are on the crystal's structure and ground state.", "The gap in r²SCAN is typically 20 to 30% too narrow, by our tests."], "caution": "The crystal's structure or ground state is in some doubt; see the notes after the results.", "values": {"filled_shells": {"Y 4d": {"electrons_per_atom": 1.2, "centre_eV": -2.21, "lower_mark_eV": -3.2, "upper_mark_eV": -0.9}, "Sc 3d": {"electrons_per_atom": 1.3, "centre_eV": -2.19, "lower_mark_eV": -3.2, "upper_mark_eV": -1.0}, "O 2p": {"electrons_per_atom": 4.9, "centre_eV": -1.65, "lower_mark_eV": -3.0, "upper_mark_eV": -0.4}}, "shares_within_0.3_eV_of_the_valence_band_top_percent": {"O 2p": 94, "Y 4d": 2, "Sc 3d": 1, "the rest": 3}, "shares_within_0.3_eV_of_the_conduction_band_bottom_percent": {"Y 4d": 42, "Sc 3d": 42, "O 2p": 11, "the rest": 6}, "shares_of_the_highest_filled_state_percent": {"O 2p": 95, "Y 4d": 2, "the rest": 3}, "shares_of_the_lowest_empty_state_percent": {"Y 4d": 42, "Sc 3d": 41, "O 2p": 12, "the rest": 5}}, "structure": {"cell": {"a": 8.909, "b": 10.938, "c": 5.533}, "sites": [["Y", "4a", 0, 0.1028, 0], ["Y", "8b", 0.1998, 0.3874, 0.053], ["Sc", "4a", 0, 0.3388, 0.57], ["O", "4a", 0, 0.2775, 0.2254], ["O", "4a", 0, 0.4825, 0.8346], ["O", "8b", 0.1557, 0.2477, 0.7494], ["O", "8b", 0.1608, 0.0147, 0.2743]], "relaxed_in": "r²SCAN", "starting_structure": "a calculated one from the Alexandria database"}, "ground_state": {"method": "r²SCAN", "program": "our DFT code", "energy_above_hull_meV_per_atom": 66, "magnetic_order": "none"}, "notes_on_the_results": {"notes": ["The remaining notes are on the crystal's structure and ground state.", "The crystal lies 66 meV per atom above another structure of this formula, one built by analogy with a form of Ho₃ScO₆, in space group R-3."]}, "run_times": {"this_property": ["Our DFT code, r²SCAN single point with density of states (20 atoms, 80 k-points, 640-point k-mesh for the density of states): 36 s on 16 vCPUs (AMD EPYC)."]}}